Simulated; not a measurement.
{"formula": "Ni(C2H8N2)(C2O4)", "space_group": "C2/m", "property": "a calculation that gave no result", "of": {"calculation": "the phonons' Boltzmann equation", "settings": {"functional": "r2SCAN", "temperature": 300, "grain": 100}}, "method": {"name": "the phonons' Boltzmann equation, for the crystal as relaxed in r²SCAN+rVV10", "program": "dft"}, "notes": ["The remaining notes are on the crystal's structure and ground state.", "Without a U, the gap in r²SCAN+rVV10 of a compound with moments on an open d shell can be several times too narrow.", "r²SCAN+rVV10 can choose the wrong magnetic order, or give one to a crystal that really has none."], "caution": "Some of these results are doubtful; see the notes after them.", "structure": {"cell": {"a": 7.516, "b": 8.234, "c": 5.368, "beta": 109.41}, "sites": [["N", "4i", 0.2968, 0, 0.1369], ["H", "8j", 0.1505, 0.3921, 0.1845], ["H", "8j", 0.1588, 0.4002, 0.746], ["Ni", "2a", 0, 0, 0], ["C", "4h", 0, 0.094, 0.5], ["C", "4i", 0.3931, 0, 0.9384], ["O", "8j", 0.0047, 0.1637, 0.2942]], "relaxed_in": "r²SCAN+rVV10", "starting_structure": "a measured one from the Crystallography Open Database"}, "ground_state": {"method": "r²SCAN+rVV10", "program": "dft", "energy_above_hull_meV_per_atom": 88, "magnetic_order": "antiferromagnetic"}, "notes_on_the_results": {"notes": ["The conductivity isn't settled, since the fitted force constants miss the harmonic forces by 18.4%, where the limit is 15%. That is a failure of the fit, which in a magnet or a metal can come of the electrons changing their state as the atoms move."]}, "run_times": {"this_calculation": ["Drawing of randomly displaced supercells: 4 s on 4 vCPUs (AMD EPYC).", "r²SCAN+rVV10 single point, 5 runs (spin-polarised): from 3 s (152 atoms, 4 k-points) to 4 s (190 atoms, 4 k-points) on one H100 GPU, summing to 17 s.", "r²SCAN+rVV10 single point, 12 runs (spin-polarised): from 15 s (114 atoms, 2×2×2 k-mesh) to 72 s (190 atoms, 6 k-points) on 16 vCPUs, summing to 6.9 min.", "r²SCAN+rVV10 single point, 25 runs (spin-polarised): from 25 s (114 atoms, 4 k-points) to 1.8 min (152 atoms, 4 k-points) on 4 vCPUs, summing to 23 min.", "PBEsol+U single point (38 atoms, 36 k-points, spin-polarised): 14 s on 4 vCPUs (AMD EPYC 9R45).", "PBEsol+U relaxation, 2 runs (38 atoms, spin-polarised): 4 s (140 k-points, 2 steps) and 8 s (36 k-points, 16 steps) on one H100 GPU.", "PBEsol+U relaxation (38 atoms, 36 k-points, spin-polarised, 2 steps): 22 s on 4 vCPUs (Intel Xeon 6975P-C).", "PBEsol+U single point with band energies, 3 runs (38 atoms, 140 k-points, spin-polarised): from 4 s (bands at 15 k-points) to 4 s (bands at 111 k-points) on one H100 GPU, summing to 11 s.", "PBEsol+U DFPT permittivity and Born charges with their ground state (38 atoms, 48 k-points, 192-point k-mesh for the field's response in a reduced basis, spin-polarised): 8.0 min on 16 vCPUs (AMD EPYC).", "phono3py, harmonic phonons, after a fit of force constants to given forces (19 atoms, 350 q-points): 2.0 min on 16 vCPUs (AMD EPYC).", "Together these used 6.1 vCPU-hours and 40 s of an H100."]}}